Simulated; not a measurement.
{"step": "IrCl(CO)3* → Ir(CO)3* + Cl*", "covered_by": "CH3*, 6 in the cell, or 5.9 a nm²", "face": "IrAl(110)", "about": "Part of a network of reactions for the thermal atomic layer deposition of IrAl on itself. The slab was cut from the crystal at rev-vdW-DF2's lattice (a = 3.006 Å), and is 6.5 Å thick, with its lowest 50% of atoms held and Al and Ir outermost. In rev-vdW-DF2 it had the lowest surface energy, by only 1 to 3%, of 8 endings of 5 low-index faces that aren't polar, each in its smallest cell, at chemical potentials midway between those of the film's equilibria with its two neighbouring solids. In rev-vdW-DF2's tests of this slab with Cl, CO and an adatom, a finer k-mesh than the energies' moved an energy of adsorption by up to 0.04 eV (2.2%), a wider cell (where the site was the same) by 0.02 eV (1.0%), and more held layers by 0.08 eV (4.1%), where the percentages are of those energies' mean size.", "method": "Plane-wave PAW DFT in our DFT code. rev-vdW-DF2 made the structures and vibrations, from starts that learned potentials proposed, and r²SCAN+rVV10, optB88-vdW and RPBE are single points on those structures. optB88-vdW is close kin to rev-vdW-DF2, so their agreement shows little. RPBE has no dispersion, so it binds large fragments too weakly, to the slab and to each other. A star marks what is adsorbed. Energies are electronic, with no zero-point energy unless they say so. PET-MAD ran with D3 dispersion. The slab is Al32Ir32, with its lowest 32 atoms held, in a cell of 1.02 nm² by 25 Å, with a dipole correction. Its k-mesh is 2×2 shifted for structures and 3×3 for energies, which are extrapolated from a Gaussian smearing of 0.2 eV. Each energy had a search for lower electronic states. rev-vdW-DF2's also tested for a magnet, and the other methods have spin only where it found one. In a bond or a structure the slab's atoms are marked (s) and the layer's (l), and z is from the slab's highest atom under the layer alone. Atoms count as bonded within 1.22 times the sum of their covalent radii plus 0.1 Å, and hollows of different stacking aren't told apart. Wavenumbers are with the slab held still, so by the reduced mass the stretch of a bond to one of its atoms is too low, by up to about half where that atom is much the lighter. The layer is held still too, so the stretch of a heavy atom's bond to one of its light atoms can be several times too low. The layer's copies are spectators, and whatever the equation names is added to them. Every structure has that same count, which stay whole on the slab but are arranged anew, and its energy is taken against the layer alone, as its own search arranged it, which needn't be the lowest way. What is added can squeeze the spectators into the rest of a small cell, which can cost more than on a wide face at this coverage. Only a metal atom that is added, bare or in a complex, may bond to spectators, and not if one of its ligands is their like. Any other bond to one counts as another species, and so as another step. Whether such a layer would form, or last at a process's temperature, isn't tested here. Each reactant and product is at its lowest found, in a cell of its own with the whole layer. But IrCl(CO)3* was sought by landing the free molecule, so a lower form may lie behind a barrier. A path may pass through such a form, and the values still count from the given one.", "the_layer_alone_in_rev-vdW-DF2": {"copies_by_their_bonds": {"C to 1 Ir": 6}}, "search": "The learned potential PET-MAD began 18 scans and 40 guesses with the bonds half made, tried tops in 64 further arrangements of the spectators, and refined the lowest. DFT tried 2 of its lowest paths, and a lower one may exist. Moves between sites, of the spectators too, are taken to be faster than the step.", "known_errors": ["Against 15 barriers of small molecules on Ru, Rh, Ir and NiAl, derived from measurements (three are those of functionals that match molecular beams, one of them RPBE), the mean absolute error was 0.41 eV (46% of the mean size) in rev-vdW-DF2, 0.50 (55%) in r²SCAN+rVV10, 0.35 (39%) in optB88-vdW and 0.16 (18%) in RPBE. On average rev-vdW-DF2 put the 7 from the gas 0.56 eV (77%) too low, the 5 splittings on the surface 0.29 eV (31%) too low and the 3 recombinations 0.28 eV (22%) too high. In rev-vdW-DF2, 29 differences between them of over 0.2 eV (0.87 on average) were 58% off, and 86% had the right sign. So rev-vdW-DF2 missed our pass mark (0.2 eV and 25%, with differences under 50% off and 85% right in sign). RPBE met it. Trends between faces are barely tested. No measured case had a halogen, a precursor or a large ligand, or was on Mo or a silicide.", "In all 26 whole reactions that were checked against tabulated enthalpies (of metal halides, carbonyls and RuO₄), all four methods put the way from the gaseous precursor to the film too far uphill, by a mean 1.6 to 1.9 eV a molecule (47% to 57% of the mean size). Their spread doesn't show this error, and how it's shared among the steps is unknown.", "That check is of clean faces. Among spectators only two values were checked, water's binding among O on Ru and CO's barrier to burning among O on Rh (with 0.44 of a layer, against the measured 0.5), and the mean absolute error was 0.18 eV (20% of the mean size) in rev-vdW-DF2, 0.33 (37%) in r²SCAN+rVV10, 0.18 (21%) in optB88-vdW and 0.27 (30%) in RPBE. These are too few for a pass.", "A lower arrangement may exist. A fragment that is no step's reactant has seldom had such a start.", "Of 161 random states and tops on covered faces, a search twice as long from another seed found one lower by over 0.1 eV for 29 (18%), by 1.12 eV at most, and only a higher one for 25. It found one for 1 of the 2 that had none.", "In 14 random cases with no spin in the narrower cells, VASP's r²SCAN+rVV10 gave the saddles' heights over their two ends within 0.008 eV of this program's on average (1.0% of their mean size), and 0.04 eV at worst."], "outcome": "The top is a saddle that was converged on DFT's forces, with a negative curvature along its mode. DFT relaxations from its two sides gave the structures before and after it. Those could stop at 0.05 eV/Å, so either may be a shelf and no true minimum.", "top_above_the_reactants_eV": {"covered": {"rev-vdW-DF2": 0.36, "r²SCAN+rVV10": 0.52, "optB88-vdW": 0.32, "RPBE": 0.5, "range": "0.20 eV, 47% of their mean size (0.20 eV without RPBE)"}}, "top_above_the_free_molecule_eV": {"covered": {"rev-vdW-DF2": -2.27, "r²SCAN+rVV10": -2.7, "optB88-vdW": -2.17, "RPBE": 0.21, "range": "2.91 eV, 158% of their mean size (0.53 eV without RPBE)", "signs": "differ, but only by RPBE's"}}, "entrance": "PET-MAD pressed the molecule through the layer onto the slab and lifted it off in several ways, and DFT relaxed only the highest point of the lowest one or two, with the height of its centre held and springs that keep its bonds from stretching far, which can raise it. A point whose layer then moved by over 0.8 Å is passed over, so the easiest way in may be lower. It lay 5.6 Å from the slab, and at -0.36 eV against the free molecule in rev-vdW-DF2. So no clear barrier over the gas was seen, but the potential may hide one further in. The layer moved by up to 0.4 Å in that relaxation, so a point further in may lie higher.", "rates": {"about": "By transition-state theory, at kT/h over the highest in free energy of the top and the two sides, with no tunnelling, diffusion or count of equivalent paths. Where two fragments meet, a constant is per site, and is to be multiplied by both coverages. The adsorbate's atoms vibrate harmonically on a rigid slab, with imaginary modes and those under 50 cm⁻¹ raised to that, which understates the entropy of what is loosely bound. They leave out the layer's own vibrations and the entropy of its arrangements. The products apart have no energy here, so no rise to them is counted.", "°C": [200, 300, 400], "forward": {"rev-vdW-DF2_zero_point_change_to_the_top_eV": -0.02, "rev-vdW-DF2_prefactor_over_the_top_at_300_°C_per_s": "3.1e+12", "log10_rate_constant_per_s": {"rev-vdW-DF2": [8.9, 9.6, 10.0], "r²SCAN+rVV10": [7.2, 8.1, 8.8], "optB88-vdW": [9.4, 9.9, 10.3], "RPBE": [7.4, 8.3, 9.0], "range": [2.2, 1.8, 1.5], "range_without_RPBE": [2.2, 1.8, 1.5]}}, "from_the_gas": {"about": "Of an ideal gas that is trapped at every collision, and then either leaves or takes this step, on 15 sites a nm². It assumes a free way to where the path begins, which may be a ready hole in the layer, so the real chance may be orders of magnitude lower.", "collisions_per_site_and_s_at_10_Pa": [4600.0, 4200.0, 3800.0], "log10_chance_per_collision_if_the_way_in_is_free": {"rev-vdW-DF2": [0.0, 0.0, 0.0], "r²SCAN+rVV10": [0.0, 0.0, 0.0], "optB88-vdW": [0.0, 0.0, 0.0], "RPBE": [-9.7, -9.2, -8.8], "range": [9.7, 9.2, 8.8], "range_without_RPBE": [0.0, 0.0, 0.0]}}}, "in_rev-vdW-DF2": {"apart": {"IrCl(CO)3*": "Ir to 1 Al and 2 Ir; C to 1 Ir (×2)"}, "along_the_path": {"before": {"eV_against_the_top_on_the_structures_mesh": -0.15, "parting_Ir1–Cl8_Å": 2.41, "bonded": "Ir to 1 Al and 2 Ir; C to 1 Ir (×2); Cl to 1 Al"}, "top": {"eV_against_the_top_on_the_structures_mesh": 0.0, "parting_Ir1–Cl8_Å": 2.61, "bonded": "Ir to 1 Al and 2 Ir; C to 1 Ir (×2); Cl to 1 Al"}, "after": {"eV_against_the_top_on_the_structures_mesh": -0.16, "parting_Ir1–Cl8_Å": 3.72, "bonded": "Ir to 1 Al and 2 Ir; C to 1 Ir (×2); Cl to 1 Al"}}, "at_the_top": {"bonds_to_the_slab_Å": {"Ir1–Al(s)": [2.54], "Ir1–Ir(s)": [2.75, 3.08], "C2–Ir(s)": [1.97], "C4–Ir(s)": [2.04], "Cl8–Al(s)": [2.32]}, "own_bonds_Å": {"Ir1–C2": 2.09, "C2–O3": 1.19, "Ir1–C4": 2.02, "C4–O5": 1.2, "Ir1–C6": 1.9, "C6–O7": 1.15, "Ir1–Cl8": 2.61}, "bader_charge_e": -1.34, "bader_charges_e": {"Ir1": 0.12, "C2": 0.76, "O3": -1.09, "C4": 0.75, "O5": -1.1, "C6": 0.97, "O7": -1.07, "Cl8": -0.67}, "work_function_eV": {"the_layer_alone": 4.75, "with_it": 5.33}, "wavenumbers_cm-1": "30 49 65 94 119 125 140 164 167 213 233 265 299 389 406 417 446 459 470 527 580 1705 1767 2014", "to_the_nearest_spectators_Å": ["O5–H(l) 2.24", "O3–H(l) 2.43", "Cl8–H(l) 2.58"], "structure_Å": "Ir1 0.00 0.00 2.20; C2 -2.06 0.13 1.86; O3 -2.82 0.39 2.73; C4 0.04 2.01 2.00; O5 -0.03 2.80 2.89; C6 0.97 0.08 3.83; O7 1.55 0.14 4.82; Cl8 -0.62 -2.48 2.72; Al(s) 1.16 -0.42 -0.01; Ir(s) 0.18 2.10 -0.04; Ir(s) -1.61 -0.27 -0.01; Al(s) -0.65 -2.79 0.42; H(l) -1.59 4.23 2.15; H(l) -4.58 2.05 2.50; H(l) -3.15 -2.93 2.53"}}, "notes": ["On the clean face's lowest proposed path DFT found no saddle, as it only falls towards the products, so there is no top to compare."], "doubts": ["Some of these results are doubtful; see the notes after them."], "notes_on_the_results": {"doubts": ["In rev-vdW-DF2 4 of 5 starts of IrCl(CO)3* on the clean face didn't stay as they were. The lowest of those became Ir(CO)3* + Cl*, 0.40 eV below the given state, which may be short-lived.", "On PET-MAD 47 of 112 starts of IrCl(CO)3* on the clean face broke up, so it may split as it lands. Its state is only the lowest that stayed whole.", "On a rigid slab the saddle has no imaginary mode, so its lowest one is left out of the rates."]}, "run_times": ["a search for a fragment's layers with the learned potential PET-MAD (120 atoms): 3,620 s on 16 vCPUs (AMD EPYC).", "anneals by molecular dynamics, and relaxations with a learned potential, and not DFT (88 atoms): 142 s on one shared H100.", "relaxations with a learned potential, and not DFT (88 atoms): 1 s on one shared H100.", "rev-vdW-DF2 relaxation of a slab in our DFT code, 5 runs (88 atoms): 93 to 240 s each on 16 vCPUs (AMD EPYC, Intel Xeon).", "rev-vdW-DF2 single point on a slab in our DFT code, with a search for lower electronic states, 4 runs (88 to 96 atoms): 25 to 484 s each on 16 vCPUs (AMD EPYC, Intel Xeon).", "a search for a fragment's poses with the learned potential PET-MAD (72 atoms): 858 s on 16 vCPUs (AMD EPYC).", "a search for a step's saddles with the learned potential PET-MAD, 2 runs (72 to 96 atoms): 1,171 to 2,243 s each on 16 vCPUs (Intel Xeon).", "a search for a fragment's poses among spectators with the learned potential PET-MAD (96 atoms): 1,166 s on 16 vCPUs (Intel Xeon).", "rev-vdW-DF2 search for a saddle and its ends in our DFT code, with the learned potential PET-MAD choosing the steps (96 atoms): 2,931 s on 16 vCPUs (Intel Xeon).", "r²SCAN+rVV10 single point on a slab in our DFT code, with a search for lower electronic states, 2 runs (88 to 96 atoms): 96 to 245 s each on 16 vCPUs (AMD EPYC, Intel Xeon).", "optB88-vdW single point on a slab in our DFT code, with a search for lower electronic states, 2 runs (88 to 96 atoms): 98 to 178 s each on 16 vCPUs (Intel Xeon).", "RPBE single point on a slab in our DFT code, with a search for lower electronic states, 2 runs (88 to 96 atoms): 47 to 57 s each on 16 vCPUs (Intel Xeon).", "rev-vdW-DF2 force constants of an adsorbate by finite differences in our DFT code, 2 runs (96 atoms): 349 to 438 s each on 16 vCPUs (AMD EPYC, Intel Xeon)."]}